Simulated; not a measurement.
{"formula": "Sb2O3", "space_group": "Pccn", "property": "point defect", "of": {"defect": "Te on Sb's site"}, "method": {"name": "HSE06 supercell at one k-point, with the atoms held where r²SCAN left them after a search in PBEsol, and corrected for its size", "program": "VASP 6.6.1, with our DFT code for the band gap and the permittivities, and pydefect 0.10.1 for the correction", "known_error": "Twenty donors' levels were 0.13 eV from measured ones on average, but the eight deeper than 0.1 eV were 0.3 off and the worst 1.2."}, "notes": ["Charges from +1 to −3 were calculated, in a supercell of 80 atoms whose images lie 10.9 Å apart. There, at one mean-value k-point, away from Γ, VASP relaxed 16 defect structures with PBEsol, and then, with r²SCAN, the best at each charge that the defect held. A relaxation stops, often at its first step in the second functional, once it is predicted to gain under 4 meV more in the first or 8 meV in the second, and that gain is counted. One that runs out of steps may have up to 50 meV left. The size correction (after Kumagai and Oba) uses a static permittivity taken as 13 to over 200 by axis. In our DFT code's perturbation theory with r²SCAN a polar vibration is too near zero in frequency to fix the permittivity, and that vibration is taken as real and very soft.", "VASP then ran HSE06 on six of the defect's structures and on the perfect cell, with the atoms held. Those are the states that were stable in r²SCAN or might become so, and the hybrid hasn't tested any other charge. The valence-band top is the perfect cell's highest level, moved by r²SCAN's step from its k-point to the true top, and the gap of 3.2 eV is HSE06's by our DFT code. These values leave out spin–orbit coupling, which hardly changes the ground state's gap.", "Only the nearest neighbours are listed, so longer bonds may be left out.", "The remaining notes are on the crystal's structure and ground state.", "The gap in r²SCAN is typically 20 to 30% too narrow, by our tests."], "caution": "Some of these results are doubtful; see the notes after them.", "structure": {"cell": {"a": 5.029, "b": 12.519, "c": 5.438}, "sites": [["Sb", "8e", 0.0465, 0.1274, 0.1786], ["O", "4c", 0.25, 0.25, 0.5247], ["O", "8e", 0.152, 0.0592, 0.8567]], "relaxed_in": "r²SCAN", "starting_structure": "a measured one from the Crystallography Open Database"}, "values": {"host_band_gap_eV": 3.19, "stable_charges": [1, -3], "transition_levels": [{"charges": "+1/-3", "above_valence_band_eV": 2.16, "below_conduction_band_eV": 1.03}]}, "ground_state": {"method": "r²SCAN", "program": "our DFT code", "energy_above_hull_meV_per_atom": 0, "magnetic_order": "none"}, "notes_on_the_results": {"notes": ["As the Fermi level rises through the gap, the defect's charge goes from +1 to −3. (+1/−3) lies 2.16 eV above the valence-band top and 1.03 eV below the conduction-band bottom. It takes more than one electron at once (negative U), and there the charge 0 lies 0.68 eV higher, −1 lies 0.18 eV higher and −2 lies 0.30 eV higher.", "Counting from the valence-band top, the study from r²SCAN's energies, in the same gap, has (+1/−3) at 2.09 eV.", "At a charge of +1, it has 3 O at 1.90 to 1.96 Å, where Sb had 3 O at 1.99 to 2.03 Å. At a charge of −3, it has 1 O at 2.07 Å, where Sb had 3 O at 1.99 to 2.03 Å (of which 2 O are now 3.22 to 3.48 Å away), and lies 1.2 Å off the site.", "HSE06 often makes so wide a gap too narrow, by a few tenths of an eV or, in the widest, by over 2 eV, so levels may lie further from one edge or both than is given, and one just inside the true gap may be missed.", "Another form of this crystal is 2 meV per atom lower, so this one may be unstable to a distortion that this supercell can't hold.", "The remaining notes are on the crystal's structure and ground state.", "The crystal's relaxation moved far from the starting structure."]}, "run_times": {"this_property": ["Our DFT code, r²SCAN single point, 2 runs (20 atoms): 8 s (36 k-points) and 15 s (120 k-points) on 4 vCPUs (AMD EPYC).", "Our DFT code, HSE06 single point (20 atoms, 36 k-points): 53 s on 16 vCPUs (AMD EPYC).", "Our DFT code, r²SCAN single point with band energies (20 atoms, 64 k-points, bands at 4 k-points): 12 s on 4 vCPUs (AMD EPYC).", "Our DFT code, r²SCAN DFPT Γ-point phonons, permittivity and Born charges with their ground state (20 atoms, 48 k-points, further k-points of its own for the field's response): 69 s on 16 vCPUs (AMD EPYC).", "Our DFT code, r²SCAN DFPT Γ-point phonons with their ground state (20 atoms, 160 k-points): 1.7 min on 16 vCPUs (AMD EPYC).", "pydefect, finite-size charge corrections, 28 runs: 2 to 5 s each on 4 vCPUs, summing to 1.8 min.", "Its runs, timed or not, include those on the perfect crystal, and the semilocal search for the defect's structures."]}}